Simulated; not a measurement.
{"material": "amorphous Sn₅₁In₄₁W₈ oxide", "nominal_atomic_percent": {"In": 14.26, "O": 65.22, "Sn": 17.74, "W": 2.78}, "how_its_cells_were_made": "The learned potential PET-MAD-S 1.6 cooled 6 melts of about 99 atoms (starting temperature 3400 to 3800 K) at 74 to 85 K/ps, with its pressure corrected to DFT's, to 45% of their starting temperature, and then to 300 K in a few ps. VASP, in r²SCAN+rVV10 without spin, then relaxed each glass's atoms and volume at 0 K. Springs kept the hot anions from pairing. So fast a quench leaves more disorder than a real glass has, and the composition may really crystallise or unmix.", "cell": "Number 5 of 6. One cell's values scatter about the glass's.", "atoms_in_the_cell": {"In": 14, "O": 64, "Sn": 17, "W": 3}, "structure": {"method": "A learned potential's quench, last relaxed in r²SCAN+rVV10 by our DFT code.", "cubic_cell_side_angstrom": 10.848, "positions_angstrom": {"In": [[7.88, 1.0, 0.62], [6.07, 10.32, 5.55], [9.51, 4.05, 0.69], [8.34, 10.53, 7.81], [1.62, 6.66, 10.31], [1.21, 3.24, 9.79], [5.62, 3.81, 0.94], [9.04, 9.43, 3.38], [2.71, 4.38, 1.67], [0.58, 8.7, 7.3], [0.54, 6.41, 3.08], [5.44, 5.26, 4.28], [10.77, 1.32, 2.23], [5.9, 9.61, 10.02]], "O": [[2.26, 1.58, 8.99], [8.05, 10.13, 9.86], [4.55, 3.09, 7.87], [3.25, 3.03, 5.05], [9.7, 2.64, 4.7], [0.18, 8.53, 1.46], [5.99, 10.36, 1.21], [1.72, 1.6, 3.25], [6.12, 1.91, 0.25], [9.38, 10.67, 1.42], [2.07, 6.49, 1.48], [6.41, 3.67, 5.27], [9.44, 7.33, 4.02], [7.25, 6.25, 5.64], [5.4, 8.58, 8.35], [0.14, 7.94, 9.27], [2.85, 6.63, 8.68], [10.28, 0.08, 4.01], [1.53, 1.35, 5.97], [6.35, 6.83, 3.22], [6.9, 9.71, 3.76], [7.55, 9.09, 6.5], [5.49, 5.05, 10.0], [6.41, 0.48, 7.42], [7.21, 3.17, 8.0], [5.9, 7.8, 0.31], [4.24, 0.03, 10.02], [0.17, 5.23, 9.86], [1.51, 4.49, 3.32], [9.84, 7.3, 7.03], [2.31, 4.22, 7.24], [4.81, 8.56, 5.81], [6.62, 3.03, 2.75], [2.88, 10.27, 4.59], [3.53, 6.08, 4.72], [2.77, 4.57, 10.21], [7.29, 1.41, 4.92], [7.4, 5.16, 1.15], [7.55, 6.77, 8.49], [1.55, 8.2, 3.55], [9.92, 5.66, 1.86], [2.63, 8.57, 10.6], [8.93, 2.34, 10.1], [8.42, 4.74, 4.0], [0.35, 5.69, 5.22], [4.45, 1.09, 3.14], [8.56, 4.73, 9.72], [10.78, 2.83, 8.2], [8.94, 1.65, 7.17], [10.2, 10.26, 6.83], [4.59, 4.81, 2.43], [2.16, 7.81, 6.24], [4.07, 8.58, 2.72], [0.21, 10.57, 10.01], [0.48, 2.93, 0.88], [2.48, 10.76, 1.19], [9.3, 4.77, 7.34], [8.11, 8.29, 1.88], [3.68, 2.69, 0.91], [4.35, 1.09, 6.0], [2.4, 9.66, 8.03], [4.86, 6.22, 7.2], [8.87, 7.33, 10.52], [8.89, 2.39, 2.23]], "Sn": [[9.25, 5.96, 5.64], [2.21, 8.72, 1.68], [10.4, 1.11, 5.78], [9.63, 6.36, 8.84], [2.1, 4.72, 5.23], [8.22, 6.37, 2.62], [6.5, 7.45, 6.97], [4.41, 0.89, 1.02], [6.07, 8.6, 2.25], [6.03, 2.3, 6.68], [2.21, 10.49, 9.87], [3.24, 8.15, 4.57], [2.86, 2.21, 7.19], [9.87, 9.13, 10.81], [7.02, 6.32, 10.36], [4.01, 4.97, 8.59], [3.62, 8.09, 7.62]], "W": [[3.09, 1.18, 4.3], [7.9, 2.88, 3.96], [8.98, 3.19, 8.42]]}}, "density": {"method": "The volume that VASP's r²SCAN+rVV10 gave after the learned potential's quench.", "known_error": "It was 4% from the measured density (root mean square) in 45 oxide glasses and dense films.", "g_per_cm3": 6.76}, "thermal_conductivity": {"method": "Calculated by the harmonic theory of Allen and Feldman, in r²SCAN+rVV10 without spin, by our plane-wave PAW DFT code. That relaxed the cell's atoms again at its volume, to 0.003 eV/Å, and found its force constants by perturbation theory, at 500 eV and Γ. They were interpolated to 4×4×4 wavevectors, with the long-ranged forces of the Born charges. A mode's diffusivity sums its couplings to the others by the heat flux, and we gave that sum's delta function a Gaussian's standard deviation of 1.1 meV, which is four spacings of the lower half of the modes. The modes have Bose–Einstein statistics, and the structure is frozen at every temperature. Anharmonicity, the long free paths of sound waves, any electrons' heat and a film's interfaces are left out.", "known_error": "It usually reads low, and it failed its check on films. For about 55 bulk oxide glasses at room temperature, it gave a median 0.8 of the measured value, and 0.65 to 1.1 for eight in ten. About a quarter of those were measured as diffusivities, which we multiplied by our own heat capacities. For 19 oxide and nitride films the median was 0.8 too, but that range was 0.5 to 1.6, and it predicted the changes between one laboratory's films no better than assuming none. In–Zn and In–Ga–Zn oxides read 0.45 to 0.75, and no oxide of Hf or Zr could be checked. Other temperatures are nearly unchecked, and the cold values can be much lower still, as Si₃N₄'s was at 100 K.", "at_300_k_w_per_m_k": 0.773, "along_x_y_and_z_at_300_k_w_per_m_k": [0.785, 0.751, 0.783], "by_temperature_w_per_m_k": {"100 K": 0.425, "150 K": 0.562, "200 K": 0.658, "250 K": 0.725, "300 K": 0.773, "400 K": 0.832, "500 K": 0.864, "600 K": 0.883}}, "dielectric_response": {"method": "Perturbation theory in r²SCAN+rVV10 by our DFT code, on a shifted 2×2×2 mesh, with the ions' part from the harmonic modes at Γ. One soft mode can dominate that part in a cell.", "known_error": "These weren't themselves checked against measurements. In 356 oxide cells both constants were a median 2% above those of a method in VASP, whose static constant erred by about 25% against measured oxides. That one was 1.6 to 1.8 times too high for five of nine films with much La or Zr, and only 0.4 to 0.6 of the four highest measured constants, those of Nb₂O₅, SrTa₂O₆, LaLuO₃ and a bismuth borate.", "electronic_dielectric_constant": 4.37, "static_dielectric_constant": 16.8, "mean_born_charges_e": {"In": 3.4, "O": -2.14, "Sn": 4.18, "W": 6.05}}, "run_times": ["r²SCAN+rVV10 relaxation, perturbation theory with a field and Allen–Feldman sums in our DFT code (98 atoms): 586 s on 16 vCPUs (AMD EPYC)."]}